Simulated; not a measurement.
{"property": "capture of carriers at a defect's level", "host": "α-Al₂O₃", "formula": "Al2O3", "space_group": "R-3c", "defect": "Ge on a site of Al next to N on a site of O", "symbol": "Ge_Al–N_O", "level": "(-1/-2)", "method": "Every value is calculated by DFT, and not measured, in our plane-wave PAW DFT code. Each is under its method's name: the screened hybrid HSE06; DD-r²SCAN, which is r²SCAN with a share of 1/ε∞ = 0.322 of unscreened exact exchange; the middle-range hybrid HISS; or plain r²SCAN, whose gap is too narrow. The cell has 190 sites, on r²SCAN's lattice, with one mean-value k-point and smooth cutoffs centred on 510 eV (HSE06 and HISS) and 540 eV (DD-r²SCAN and r²SCAN). Each charge's start came from a search of many sites, shapes and spins in r²SCAN and HSE06, on an earlier build. HSE06 relaxed those starts. To find two states that a downhill path joins, one charge's structure is then given the other charge and relaxed. Each method relaxed both states at those spins, and followed each along the line through the minima, with closed shells kept unpolarised. Lower electronic states were searched for at both minima's structures, and not at the other points. The points take a looser SCF tolerance than the default, which moved a test's energy by under 0.2 meV. Where the carrier leaves its orbital on the defect, the difference of the two curves is extended as a straight line. Levels have Kumagai and Oba's correction (Phys. Rev. B 89, 195205), and count from that method's own band edges. The ions beyond the cell are added, as a second vibration that a point charge displaces, to the relaxation energies, Huang–Rhys factors, light, barriers and cross-sections. Cross-sections follow Alkauskas, Yan and Van de Walle (Phys. Rev. B 90, 075202), on each method's anharmonic curves. All take HSE06's electron–phonon coupling with the bands within 26 meV of the edge, uncorrected for the cell's charge, and a point charge's Sommerfeld factor at HSE06's harmonic mean mass. That analysis is by our own code. There is no spin–orbit coupling, dispersion term, vibrational entropy or narrowing of the gap by vibrations.", "lab_check": {"result": "This kind missed most of the marks that were set before it was compared with measurements. Only its levels passed. The figures are HSE06's, mostly for Si, Ge and GaN, and no gate oxide or silicon nitride was checked.", "levels": "Passed in HSE06 and DD-r²SCAN, and missed in the other two. 55 of 57 were found, and missed by 0.13 eV on average (10% of the gap), and by up to 0.67. DD-r²SCAN's missed by 0.13, HISS's by 0.18 and r²SCAN's by 0.28. Differences within a host missed by 0.14 eV, which is 90% of their mean size, though those over 0.2 eV had the right sign in 93% of pairs. The only three in oxides (Ga₂O₃ and ZnO) were all about 0.4 eV too shallow (34 to 71% of their depth). HSE06's gaps of GaN and AlN are 8% too narrow, and the other hybrids' 5 to 16% too wide. Oxides' gaps may be further off.", "relaxation_energies": "Missed. 20 were too large by 0.17 eV on average (53% of the measured mean), as an offset and not a factor, and the other hybrids' were larger still. In GaN about 0.07 eV of that comes from how the measured ones are defined. Changes within a host were good to 28%, and those over 0.1 eV had the right sign in 96% of pairs. Ten phonon energies were 37% too low, largely as they leave out the ions beyond the cell.", "light": "Missed. All 16 energies were too low, by 0.45 eV on average (17%; DD-r²SCAN's missed by 12% and HISS's by 11%) and by up to 1.3 in ZnO, though changes over 0.2 eV within a host all had the right sign. Ten widths in GaN were within 11% on average, but their order was unreliable.", "cross_sections": "Missed badly. 30 of 44 got a value. The 16 that release under three times their relaxation energy were off by a median factor of 10, and by up to 10⁵. The other 14 were off by a median factor of about 6,000, and by up to 10¹⁰ or more, nearly all too low, as were all 7 at attractive centres.", "barriers": "Missed. The cross-sections' own had a value for only 11, which missed by 0.02 eV on average, or as much as their size. Of the 16 classical barriers on the curves, 8 were under 0.1 eV, and the rest were 0.12 to 2.3 eV. So a high barrier or a small cross-section here doesn't show that the real capture is slow."}, "known_error": "A random sample, of 69 levels of 25 defects, was repeated in HSE06 in a cell about twice as large, at one k-point. In gaps over 2 eV the levels moved by 0.3% of the gap on average, the relaxation energies by 1.5% of their mean and the barriers by 5% of theirs. In narrower gaps those were 1.3%, 7% and 27%, the last mostly in a few cases. Cross-sections typically moved under twofold, but at worst by over 10⁵ (in Ge). By the later, fuller set of those repeats, about one in nine distances between the minima, and one in seven Huang–Rhys factors, moved by 10% or more. Searching 26 crossings in all coordinates changed their barriers by about 20% of their mean, and lowered 5 by over 0.1 eV. In a small cell, VASP's HSE06 repeated 172 sums of the two relaxation energies to 0.3% of their mean in the wider gaps, and to 0.5% in the narrower. In one more it ended in another electronic state, and was 55% higher. A barrier that rests on an extended curve is rough. Searching 61 defects again, with three times the random moves, found a lower state at 7 of their 183 stable charges (4%).", "definitions": "Q is the mass-weighted distance along the straight line from the higher charge's minimum (x = 0) to the lower's (x = 1). A charge's relaxation energy is its energy at the other's structure above its own minimum. Its phonon energy is from the cell's curvature along Q about that minimum, and its Huang–Rhys factor counts the phonons in its relaxation. A barrier on the curves is the least classical energy at which the two states meet, with the carrier at its band's edge. Tunnelling or a crossing off the line can make a real activation energy far lower, and a repulsive centre's field adds to it. Marcus's is (released − λ)²/4λ, for the mean relaxation energy λ, where the two are within twofold. A capture is inverted if it releases more than the final charge's relaxation energy. Light's energies are vertical ones, between the level and that band's edge. They're given where they lie in the gap and both charges keep the carrier on the defect, and don't show that it glows. A width is at half height, for a Gaussian. It takes one vibration along the line for all those in the cell, and so is narrower than they would give wherever soft and stiff ones both take part. A cross-section is for direct capture by many phonons alone, into one final structure, and is the coefficient over √(3kT/m), with the density-of-states mass. It leaves out capture through excited or hydrogen-like states, other vibrations, Auger capture and light, so a real one can be far larger. The carrier is taken to be in its band, though many oxides trap holes by themselves. A host's atom between the sites, with an empty site beside it, has sometimes just swung aside by about 1 Å, with its bonds whole. A small v is a vacancy.", "notes_with_values_in_HSE06_unless_they_name_another_method": ["Some of these results are doubtful; see the notes after them."], "band_gap_eV": {"HSE06": 8.11, "DD-r²SCAN": 10.15, "HISS": 9.45, "r²SCAN": 7.15}, "level_above_valence_band_eV": {"HSE06": 6.13, "DD-r²SCAN": 7.29, "HISS": 6.79, "r²SCAN": 5.4}, "distance_between_the_minima_u½Å": {"HSE06": 2.04, "DD-r²SCAN": 2.06, "HISS": 2.05, "r²SCAN": 2.03}, "longest_move_of_an_atom_Å": {"HSE06": 0.21, "DD-r²SCAN": 0.21, "HISS": 0.21, "r²SCAN": 0.2}, "part_of_each_relaxation_energy_from_ions_beyond_the_cell_eV": 0.39, "states": [{"charge": -1, "net_spin_μB": 1, "structure_in_HSE06": "One Ge lies on a 6-fold site of Al, with 1 N at 1.87 Å and 5 O at 1.96 to 2.22 Å. One N lies on a 4-fold site of O, with 3 Al at 1.85 to 1.94 Å and 1 Ge at 1.87 Å. Those two atoms are 1.87 Å apart.", "relaxation_energy_eV": {"HSE06": 1.58, "DD-r²SCAN": 1.68, "HISS": 1.7, "r²SCAN": 1.53}, "phonon_energy_meV": {"HSE06": 50, "DD-r²SCAN": 52, "HISS": 52, "r²SCAN": 49}, "Huang_Rhys_factor": {"HSE06": 27.0, "DD-r²SCAN": 29.0, "HISS": 29.0, "r²SCAN": 27.0}}, {"charge": -2, "net_spin_μB": 0, "structure_in_HSE06": "One Ge lies on a 6-fold site of Al, with 1 N at 1.95 Å and 5 O at 2.04 to 2.38 Å. One N lies on a 4-fold site of O, with 3 Al at 1.83 to 1.92 Å and 1 Ge at 1.95 Å. Those two atoms are 1.95 Å apart.", "relaxation_energy_eV": {"HSE06": 1.66, "DD-r²SCAN": 1.8, "HISS": 1.82, "r²SCAN": 1.6}, "phonon_energy_meV": {"HSE06": 50, "DD-r²SCAN": 52, "HISS": 53, "r²SCAN": 50}, "Huang_Rhys_factor": {"HSE06": 29.0, "DD-r²SCAN": 31.0, "HISS": 31.0, "r²SCAN": 28.0}}], "electron_capture": {"reaction": "Ge_Al–N_O(-1) + e⁻ → Ge_Al–N_O(-2)", "centre": "repulsive", "energy_released_eV": {"HSE06": 1.98, "DD-r²SCAN": 2.86, "HISS": 2.66, "r²SCAN": 1.75}, "barrier_on_the_curves_eV": {"HSE06": 0.02, "r²SCAN": 0.0}, "Marcus's_barrier_eV": {"HSE06": 0.02, "DD-r²SCAN": 0.18, "HISS": 0.11, "r²SCAN": 0.01}, "emitted_light_eV": {"HSE06": 0.32, "DD-r²SCAN": 1.07, "HISS": 0.84, "r²SCAN": 0.16}, "its_width_at_0_K_eV": {"DD-r²SCAN": 0.8}, "absorbed_light_that_frees_the_carrier_eV": {"HSE06": 3.57, "DD-r²SCAN": 4.55, "HISS": 4.36, "r²SCAN": 3.28}, "direct_multiphonon_cross_section_at_300_K_cm²": {"HSE06": 3.2e-16, "DD-r²SCAN": 1.5e-17, "HISS": 5.3e-17, "r²SCAN": 4.1e-16}, "its_range_among_the_hybrids_in_decades": 1.3, "in_HSE06": {"coupling_eV_per_u½Å": 0.1, "coupling_taken_at": "Ge_Al–N_O(-2)", "Sommerfeld_factor_at_300_K": 0.011, "coefficient_at_300_K_cm³_per_s": 6e-09, "cross_section_cm²": {"150 K": 8.3e-17, "450 K": 5.6e-16}, "its_activation_energy_near_300_K_eV": 0.04}}, "hole_capture": {"reaction": "Ge_Al–N_O(-2) + h⁺ → Ge_Al–N_O(-1)", "centre": "attractive", "energy_released_eV": {"HSE06": 6.13, "DD-r²SCAN": 7.29, "HISS": 6.79, "r²SCAN": 5.4}, "barrier_on_the_curves_eV": {"HSE06": "over 2.5", "DD-r²SCAN": "over 2.5", "HISS": "over 2.5", "r²SCAN": "over 2.5"}, "Marcus's_barrier_eV": {"HSE06": "over 2.5", "DD-r²SCAN": "over 2.5", "HISS": "over 2.5", "r²SCAN": 2.35}, "emitted_light_eV": {"HSE06": 4.55, "DD-r²SCAN": 5.6, "HISS": 5.09, "r²SCAN": 3.87}, "its_width_at_0_K_eV": {"HSE06": 0.73, "DD-r²SCAN": 0.75, "HISS": 0.76, "r²SCAN": 0.71}, "absorbed_light_that_frees_the_carrier_eV": {"HSE06": 7.8, "DD-r²SCAN": 9.08, "HISS": 8.61, "r²SCAN": 6.99}, "doubts_on_the_cross_section": "In HSE06 the capture releases over three times its relaxation energy, where one vibration gives far too little, and other routes usually take over. An attractive centre often captures much faster through its hydrogen-like states.", "direct_multiphonon_cross_section_at_300_K_cm²": {"HSE06": "under 1e-24", "DD-r²SCAN": "under 1e-24", "HISS": "under 1e-24", "r²SCAN": "under 1e-24"}, "in_HSE06": {"coupling_eV_per_u½Å": 0.026, "coupling_taken_at": "Ge_Al–N_O(-1)", "Sommerfeld_factor_at_300_K": 31.0}}, "agreement_between_methods": {"the_level_lies": {"in the gap's upper half": "HSE06, DD-r²SCAN, HISS and r²SCAN"}, "the_lower_barrier_on_the_curves_is": {"the electron's": "HSE06, DD-r²SCAN, HISS and r²SCAN"}, "the_electron's_capture_is": {"inverted": "HSE06, DD-r²SCAN, HISS and r²SCAN"}, "the_hole's_capture_is": {"inverted": "HSE06, DD-r²SCAN, HISS and r²SCAN"}, "range_of_λ_among_the_hybrids_as_percent_of_its_mean": 8}, "atoms_in_HSE06": {"orbital_that_takes_the_carrier": "By Löwdin's projections at x = 0.5 and one k-point, which can make like atoms differ, it has 48% on Ge1 (mostly s), 13% on O5 (mostly p), 8% on O2 (mostly p), 8% on O1 (mostly p) and 7% on N1 (mostly p), and 1% on the half of the atoms that is furthest from the defect.", "bonds_and_near_distances_that_change_most_Å_from_-1_to_-2": ["O4–Ge1 2.176 → 2.339", "O3–Ge1 2.170 → 2.327", "O5–Ge1 2.222 → 2.379", "O2–Ge1 1.969 → 2.058", "Ge1–N1 1.866 → 1.953", "O1–Ge1 1.958 → 2.044"], "columns": "atom | place at x = 0, in Å from the defect's middle | move to x = 1, in Å | moments at x = 0 and 1, in μB | Bader charges likewise", "nearest_atoms": ["Ge1 | -0.34 0.55 0.67 | 0.01 -0.01 0.14 | 0.39 0.00 | 1.86 1.33", "N1 | 0.34 -0.55 -0.67 | 0.00 -0.01 0.02 | 0.06 0.00 | -2.18 -2.24", "Al1 | -0.41 -2.04 -1.48 | 0.01 0.02 0.01 | 0.01 0.00 | 2.57 2.56", "Al2 | 2.00 -0.70 0.14 | -0.01 0.01 -0.01 | 0.01 0.00 | 2.57 2.57", "Al3 | -0.41 0.67 -1.98 | -0.01 0.01 0.07 | 0.01 0.00 | 2.58 2.58", "O1 | 1.42 0.56 1.54 | 0.16 -0.03 -0.01 | 0.09 0.00 | -1.62 -1.67", "O2 | -1.43 -0.85 1.53 | -0.08 -0.14 -0.01 | 0.10 0.00 | -1.62 -1.67", "O3 | -1.98 0.67 -0.75 | -0.04 -0.01 -0.05 | 0.05 0.00 | -1.66 -1.69", "O4 | 0.32 2.06 -0.75 | 0.00 0.04 -0.06 | 0.05 0.00 | -1.66 -1.69", "O5 | -1.24 2.39 1.53 | -0.10 0.18 0.00 | 0.15 0.00 | -1.64 -1.71"]}, "curves_in_HSE06": {"columns": "x | Q in u½Å | the cell's energy in eV above its own minimum, of Ge_Al–N_O(-1) | of Ge_Al–N_O(-2). Brackets mark a point that the curve leaves out, as one charge's electrons are changing their state there or before it, and a dash one that wasn't obtained.", "points": ["-1.49 | -3.04 | 2.379 | –", "-1.06 | -2.16 | 1.376 | (4.162)", "-0.69 | -1.41 | 0.599 | (3.223)", "-0.34 | -0.69 | 0.143 | 2.198", "0.00 | 0.00 | 0.000 | 1.270", "0.25 | 0.51 | 0.077 | 0.720", "0.50 | 1.02 | 0.306 | 0.320", "0.75 | 1.53 | 0.678 | 0.080", "1.00 | 2.04 | 1.187 | 0.000", "1.33 | 2.72 | 2.055 | 0.136", "1.70 | 3.47 | 3.244 | 0.592", "2.08 | 4.25 | 4.714 | 1.389", "2.50 | 5.10 | 6.517 | 2.585"]}, "host_crystal": {"primitive_cell_Å": ["-4.7596 0.0000 0.0000", "2.3798 -4.1219 0.0000", "-2.3798 1.3740 4.3321"], "supercell_matrix": [[-2, -3, -1], [0, 2, -1], [3, 0, -1]], "nearest_image_Å": 12.7, "means_over_directions_in_r²SCAN": {"optical_permittivity": 3.1, "static_permittivity": 10.1, "mean_longitudinal_optical_phonon_meV": 108}, "masses_of_one_band_and_valley_in_HSE06": {"electron": {"density_of_states": 0.38, "harmonic_mean": 0.38}, "hole": {"density_of_states": 2.1, "harmonic_mean": 0.9}}}, "notes_on_the_results": {"notes_with_values_in_HSE06_unless_they_name_another_method": ["This Ge_Al–N_O(-1) lies 0.13 eV above the lowest that was found at that charge, and so is metastable. The level between the two charges' lowest states is at 6.26 eV from the valence band's edge.", "Ge_Al–N_O(-1) is never the lowest charge (a negative U), by at least 0.15 eV: 0 and -2 are equal at 6.42 eV from the valence band's edge.", "In the search for starts this pair at -2 lay above its separated parts at every Fermi level, so there it isn't bound, and would last only while they can't move."]}, "run_times": ["HSE06 relaxation and search for lower electronic states in our DFT code, 4 runs (190 atoms): 18 to 24 s each on one H100.", "HSE06 in our DFT code: both charges' relaxations, the points of both curves, and the searches for lower electronic states (190 atoms): 194 s on one H100.", "HSE06 relaxation of the perfect supercell, and band edges in the primitive cell, in our DFT code (190 atoms): 22 s on one H200.", "HSE06 electron–phonon couplings with the band edges in our DFT code (190 atoms): 113 s on one H100.", "DD-r²SCAN in our DFT code: both charges' relaxations, the points of both curves, and the searches for lower electronic states (190 atoms): 183 s on one H100.", "DD-r²SCAN relaxation of the perfect supercell, and band edges in the primitive cell, in our DFT code (190 atoms): 14 s on one H200.", "HISS in our DFT code: both charges' relaxations, the points of both curves, and the searches for lower electronic states (190 atoms): 273 s on one H100.", "HISS relaxation of the perfect supercell, and band edges in the primitive cell, in our DFT code (190 atoms): 28 s on one H200.", "r²SCAN in our DFT code: both charges' relaxations, the points of both curves, and the searches for lower electronic states (190 atoms): 596 s on 32 vCPUs (Intel Xeon 6975P-C).", "r²SCAN relaxation of the perfect supercell, and band edges in the primitive cell, in our DFT code (190 atoms): 12 s on 32 vCPUs (AMD EPYC)."]}